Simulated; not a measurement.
{"formula": "Ag2BiAlSe4", "space_group": "Pmn2_1", "property": "band gap under pressure", "method": {"name": "r²SCAN+rVV10, from cells of slightly less and more volume with the shape and atoms relaxed, at 0 K", "program": "dft", "known_error": "In our tests of r²SCAN on nine mostly stiff crystals without moments, the gap's dE/d ln V was on average 1.0 eV from the measured one and its dE/dP 7 meV per GPa, though a soft crystal's error per GPa can be many times that."}, "notes": ["The slopes leave out spin–orbit coupling, which can change them.", "The remaining notes are on the crystal's structure and ground state.", "r²SCAN+rVV10 puts Cu's and Ag's filled d levels too high, so such a compound's gap is typically 0.6 to 1.1 eV too narrow, and can close.", "With spin–orbit coupling a gap in r²SCAN+rVV10 is usually too narrow, so it needn't be nearer the real one than the gap without."], "caution": "Some of these results are doubtful; see the notes after them.", "structure": {"cell": {"a": 9.339, "b": 6.936, "c": 6.619}, "sites": [["Ag", "4b", 0.2531, 0.1942, 0], ["Bi", "2a", 0, 0.2884, 0.4746], ["Al", "2a", 0, 0.6617, 0.9967], ["Se", "2a", 0, 0.3329, 0.8878], ["Se", "2a", 0, 0.6659, 0.3635], ["Se", "4b", 0.2088, 0.8247, 0.8923]], "relaxed_in": "r²SCAN+rVV10", "starting_structure": "a calculated one from the Alexandria database"}, "values": {"gap_slope_with_pressure_meV_per_GPa": null, "gap_slope_with_log_volume_eV": null, "least_direct_gap_slope_with_log_volume_eV": 3.12, "hydrostatic_bulk_modulus_GPa": 33.6}, "ground_state": {"method": "r²SCAN+rVV10", "program": "dft", "energy_above_hull_meV_per_atom": 83, "band_gap_eV": 1.06, "band_gap_with_spin_orbit_eV": 0.85, "magnetic_order": "none"}, "notes_on_the_results": {"notes": ["With 2% less and more volume (steps of 0.02 in ln V), and the shape and atoms relaxed, the pressure changes by +0.69 and −0.65 GPa, which is a bulk modulus of 33.6 GPa. Each 1% of volume changes a by −0.24%, b by 0.77% and c by 0.46%.", "The r²SCAN+rVV10 gap changes by −103 meV when squeezed and by +15 meV when stretched. Those make no single slope, as the top of the valence bands moves to another k-point when stretched. The squeezed side alone gives a dE/d ln V of 5.13 eV and the stretched side 0.73, and neither counts as a result.", "The least direct gap changes by −63 meV when squeezed and by +61 meV when stretched, so its dE/d ln V is 3.12 eV and its dE/dP is −92.7 meV per GPa."]}, "run_times": {"this_property": ["r²SCAN+rVV10 relaxation in a fixed cell, 6 runs (16 atoms, 96 k-points): from 34 s (3 steps) to 50 s (5 steps) on 16 vCPUs, summing to 4.2 min.", "r²SCAN+rVV10 single point with band energies, 3 runs (16 atoms, 24 k-points): from 14 s (bands at 54 k-points) to 33 s (bands at 31 k-points) on 16 vCPUs, summing to 77 s.", "Together these used 88 vCPU-minutes."]}}